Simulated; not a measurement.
{"property": "XPS core-level shifts at a defect", "host": "zinc-blende CdTe", "formula": "CdTe", "space_group": "F-43m", "defect": "I on a site of Te next to a vacancy of Cd", "symbol": "I_Te–v_Cd(-1)", "charge": -1, "series": ["Core-level shifts of I in zinc-blende CdTe", "Core-level shifts of the host's atoms around a guest on a site of Te next to a vacancy of Cd in zinc-blende CdTe"], "method": "Every value is calculated by DFT, and not measured, in the plane-wave PAW program VASP 6.6.1. The cell has 216 sites, on a lattice from r²SCAN in our DFT code, with one mean-value k-point, a cutoff of 320 eV and the PAW files Cd, I_GW and Te_GW. The start is the lowest state of this charge in an earlier search of many sites, shapes and spins, in r²SCAN and HSE06. Its relaxation is in the meta-GGA r²SCAN, as a closed shell. That state's bonds, charges and core levels are used to choose at most three atoms, within 5.5 Å of the defect. On that structure, r²SCAN, the screened hybrid HSE06 and the GGA PBEsol give each one's binding energy as the difference of two total energies (ΔSCF), without and with a whole core hole. Its electron leaves the cell, the valence electrons relax, and the atoms and the other core electrons are held. The hole has no spin, and there is no spin–orbit coupling. Such an energy holds a constant of the PAW file, so only its shift is given, from a reference in the same supercell. Our own code aligns each cell with the perfect one by its far atoms' core levels, and takes out the potential of a charged defect's images, as Kumagai and Oba's point charges (Phys. Rev. B 89, 195205) in the crystal's calculated static permittivity. Bader charges are from critic2, with the smooth valence density summed in the whole density's basins, so they can differ from all-electron ones. The warm-ups start from neutral atoms' density, which in a charged cell draws a harmless warning from VASP's mixer (BRMIX).", "definitions": "A positive shift is to a higher binding energy. It's that between two peaks of one sample, with one Fermi level, in the limit of few defects. A defect that moves the Fermi level also moves all the peaks together, which isn't counted. A charged defect's own potential is counted, with no screening by free carriers or by a nearby defect of the other sign. The initial-state part is from the Kohn–Sham core level in the ground state, and the screening part is the rest, which is negative where the electrons screen the hole better than at the reference. The final state is the one that an SCF with a closed shell reached, and there are no satellites, widths or intensities. Few atoms lie beside a dilute defect, so a shift doesn't show that its peak could be seen. A small v is a vacancy.", "lab_check": "This method missed its lab check, whose mark was a mean miss of 25%. On 36 shifts of a host's atom with one or two known bonds changed, r²SCAN's mean miss was 0.63 eV, or 56% of the measured shifts' mean size (59% in HSE06 and 52% in PBEsol). Of the 34 that were measured at 0.3 eV or more, it gave 33 the right sign and 1 almost no shift, but it gave the smaller shift of Si–H in silicon the wrong sign. All are lines of O, C, Si, Ge or As, so no metal's line was checked, and none was measured at a lone defect in a bulk crystal. They are of the same bond at a surface, at an interface or in a film, where its strain, screening and charge differ. Our shift was too large in 13 of the 14 where our defect was charged (mostly O–H), and too small in 15 of the 22 where it was neutral. On 6 shifts between two forms of a guest, mostly in heavily doped or implanted samples, r²SCAN's mean miss was 2.55 eV (89%), with every sign right. Most of that miss is from two shifts in SiO₂ between forms of opposite charge, which it made about 2.5 times too large.", "known_error": "In our tests in r²SCAN, a cell about twice as large moved 35 shifts at 16 charged defects by a mean 0.02 eV (1.5% of their mean size) and at most 0.08, and 12 shifts at 6 neutral ones by a mean 0.04 eV (6%) and at most 0.15, at a deep defect in silicon. A cutoff of 600 eV with harder PAW files for the light elements moved 20 shifts by a mean 0.01 eV (0.7%). Like atoms' core levels in the perfect cells differ by up to 0.04 eV, and mostly by under 0.01, so a shift of under 0.1 eV means little. Searching 61 defects again, with three times the random moves, found a lower state at 7 of their 183 stable charges (4%).", "lines": [{"line": "I 3d", "atom": "I1", "which": "the defect's own I", "neighbours_in_r²SCAN": "3 Cd at 2.98 Å", "Bader_charge_in_r²SCAN_e": -0.46, "against": "the line of I_Te(+1) in the same crystal", "shift_eV": {"r²SCAN": -0.74, "HSE06": -0.76, "PBEsol": -0.68}, "agreement_between_methods": "The three methods agree on the sign. They span 0.08 eV, or 11% of their mean size.", "parts_in_r²SCAN_eV": {"initial_state": -0.79, "screening": 0.05}, "alignment_and_images_included_in_r²SCAN_eV": -0.39, "reference_sites_in_r²SCAN": [{"neighbours": "4 Cd at 3.09 to 3.11 Å", "Bader_charge_e": -0.5}]}, {"line": "Cd 3d", "atom": "Cd5", "which": "the Cd whose bonds the defect changes most, or one of several such, which is on or near a site of its own, 3.0 Å from the nearest part of the defect", "neighbours_in_r²SCAN": "3 Te at 2.81 to 2.82 Å and 1 I at 2.98 Å", "Bader_charge_in_r²SCAN_e": 0.63, "against": "the line of Cd in the perfect crystal", "shift_eV": {"r²SCAN": 0.02, "HSE06": 0.03, "PBEsol": 0.0}, "agreement_between_methods": "The three methods agree that it's within 0.1 eV of zero. They span 0.03 eV.", "parts_in_r²SCAN_eV": {"initial_state": -0.04, "screening": 0.06}, "alignment_and_images_included_in_r²SCAN_eV": -0.2, "reference_sites_in_r²SCAN": [{"neighbours": "4 Te at 2.84 Å", "Bader_charge_e": 0.6}]}, {"line": "Te 3d", "atom": "Te4", "which": "the Te whose bonds the defect changes most, or one of several such, which is on or near a site of its own, 2.5 Å from the nearest part of the defect", "neighbours_in_r²SCAN": "3 Cd at 2.77 to 2.79 Å", "Bader_charge_in_r²SCAN_e": -0.52, "against": "the line of Te in the perfect crystal", "shift_eV": {"r²SCAN": -0.72, "HSE06": -0.75, "PBEsol": -0.65}, "agreement_between_methods": "The three methods agree on the sign. They span 0.10 eV, or 14% of their mean size.", "parts_in_r²SCAN_eV": {"initial_state": -0.74, "screening": 0.02}, "alignment_and_images_included_in_r²SCAN_eV": -0.2, "reference_sites_in_r²SCAN": [{"neighbours": "4 Cd at 2.84 Å", "Bader_charge_e": -0.6}]}], "structure_in_r²SCAN": {"shape": "One I lies on a 4-fold site of Te, with 3 Cd at 2.98 Å. A 4-fold site of Cd is empty, 2.89 Å from the I.", "largest_force_eV_per_Å": 0.02, "triplet_above_the_closed_shell_at_this_structure_and_k_point_eV": 1.62, "nearest_and_most_shifted_atoms": {"columns": "atom, x, y and z (Å from the defect's middle), Bader charge (e), and initial-state shift (eV; Cd 3d, I 3d and Te 3d) from its own site in the perfect crystal, or for one of the defect's own atoms from its reference", "rows": ["I1 -0.834 -0.834 0.834 -0.46 -0.79", "Te2 -0.631 2.301 -2.302 -0.52 -0.74", "Te3 2.300 2.305 0.632 -0.52 -0.74", "Te4 2.301 -0.633 -2.303 -0.52 -0.74", "Cd5 0.934 -2.528 2.528 +0.63 -0.04", "Cd6 -2.530 0.936 2.529 +0.63 -0.04", "Cd7 -2.530 -2.529 -0.935 +0.63 -0.04", "Cd8 4.014 0.747 -4.014 +0.58 -0.42", "Cd9 4.014 4.016 -0.747 +0.58 -0.42", "Cd10 0.747 4.015 -4.015 +0.59 -0.42", "Cd11 4.051 0.970 2.317 +0.58 -0.38", "Cd12 4.052 -2.318 -0.969 +0.58 -0.38", "Cd13 -2.318 4.053 -0.968 +0.58 -0.38", "Cd14 -2.318 0.967 -4.053 +0.58 -0.38", "Cd15 0.968 -2.319 -4.054 +0.58 -0.38", "Cd16 0.968 4.055 2.319 +0.58 -0.38"]}, "references": {"I_Te(+1)": "One I lies on a 4-fold site of Te, with 4 Cd at 3.09 to 3.11 Å."}, "primitive_cell_Å": ["3.2787 -3.2787 0.0000", "-3.2787 0.0000 -3.2787", "3.2787 3.2787 0.0000"], "supercell_matrix": [[-3, -6, -3], [-3, 0, 3], [-3, 0, -3]], "nearest_image_Å": 19.7}, "run_times": ["r²SCAN relaxation in VASP, with core levels and a triplet's single point, 2 runs (215 to 216 atoms): 1,737 to 8,803 s each on 16 vCPUs (AMD EPYC, Intel Xeon).", "r²SCAN relaxation of the perfect cell in VASP, with core levels (216 atoms): 1,719 s on 16 vCPUs (AMD EPYC).", "r²SCAN single point in VASP, and its Bader charges in critic2, 3 runs (215 to 216 atoms): 961 to 2,111 s each on 16 vCPUs (AMD EPYC, Intel Xeon).", "r²SCAN single points without a core hole and with each, in VASP, from a semilocal warm-up, 4 runs (215 to 216 atoms): 1,418 to 4,881 s each on 16 vCPUs (AMD EPYC, Intel Xeon).", "HSE06 single point without a core hole, in VASP, from a semilocal warm-up, 3 runs (215 to 216 atoms): 5,361 to 5,683 s each on 16 vCPUs (AMD EPYC, Intel Xeon).", "HSE06 single point with a core hole, in VASP, from a semilocal warm-up, 6 runs (215 to 216 atoms): 4,794 to 8,454 s each on 16 vCPUs (AMD EPYC, Intel Xeon).", "PBEsol single points without a core hole and with each, in VASP, from a semilocal warm-up, 4 runs (215 to 216 atoms): 1,318 to 3,049 s each on 16 vCPUs (AMD EPYC, Intel Xeon).", "PBEsol single point without a core hole, in VASP, from a semilocal warm-up (216 atoms): 646 s on 16 vCPUs (Intel Xeon)."]}